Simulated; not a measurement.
{"formula": "Sr2Rh3Sb2", "space_group": "C2/m", "property": "plasma frequency and Fermi velocity", "method": {"name": "r²SCAN", "program": "The DFT code and BoltzTraP2 26.3.1", "known_error": "In our tests on 28 metals, its plasma frequencies missed the measured ones by 13% in the median and were mostly too high, most of all in the magnets Fe and FeSn, at 1.7 and 2.6 times the measured."}, "notes": ["BoltzTraP2 interpolated the bands from 352 irreducible k-points. The sums over the Fermi surface are at 300 K, without spin–orbit coupling. The plasma frequency is Drude's, unscreened. All electrons are taken to have one mean free path λ, which isn't calculated. Correlations that make electrons heavier are left out."], "structure": {"cell": {"a": 11.865, "b": 4.162, "c": 7.324, "beta": 114.33}, "sites": [["Sr", "4i", 0.3722, 0, 0.2539], ["Rh", "2a", 0, 0, 0], ["Rh", "4i", 0.1575, 0, 0.4334], ["Sb", "4i", 0.3599, 0, 0.7815]], "relaxed_in": "r²SCAN", "starting_structure": "a calculated one from the Alexandria database"}, "values": {"plasma_frequency_eV": 2.95, "rms_fermi_velocity_1e5_m_per_s": 3.82, "resistivity_times_mean_free_path_1e-16_ohm_m2": 25.1, "lowest_plasma_frequency_eV": 1.04, "highest_plasma_frequency_eV": 3.77, "resistivity_times_mean_free_path_along_best_axis_1e-16_ohm_m2": 15.9, "resistivity_times_mean_free_path_along_worst_axis_1e-16_ohm_m2": 110}, "ground_state": {"method": "r²SCAN", "program": "dft", "energy_above_hull_meV_per_atom": 118, "magnetic_order": "none"}, "notes_on_the_results": {"notes": ["The plasma frequency is 3.77 eV along b, 3.28 at 22° from the normal to the ab plane and 1.04 at 2° from [10−1], with a root mean square of 2.95. On their own k-mesh, these sums have 0.54 states per eV and atom at the Fermi level.", "The resistivity times λ is 15.9 × 10⁻¹⁶ Ω m² along b, 21.2 at 22° from the normal to the ab plane and 110 at 2° from [10−1], with a harmonic mean of 25.1."]}, "run_times": {"this_property": ["r²SCAN single point with band energies, 3 runs (7 atoms, 288 k-points): from 11 s (bands at 144 k-points) to 14 s (bands at 320 k-points) on 16 vCPUs (AMD EPYC), summing to 38 s.", "BoltzTraP2, band interpolation and Boltzmann transport, 2 runs (7 atoms): 4 s (4 bands, 144 irreducible k-points) and 4 s (5 bands, 352 irreducible k-points) on 4 vCPUs (AMD EPYC).", "Together these used 11 vCPU-minutes."]}}